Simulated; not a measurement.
{"formula": "TbCo2Si2", "space_group": "I4/mmm", "property": "electric field gradients and quadrupole couplings", "method": {"name": "r²SCAN", "program": "our DFT code", "known_error": "In our tests on 74 crystals, 83 quadrupole couplings of various elements lay typically 10% from the measured ones, and within 25% four times in five, though small ones can be far off."}, "notes": ["The gradients are for atoms at rest. Vzz is the tensor's principal value of largest size. A coupling is the size of eQVzz/h, for the isotope's tabulated quadrupole moment Q (Stone, IAEA, INDC(NDS)-0833, 2021).", "In our tests on five metals of lanthanides with 4f in the core, each relaxed in both codes, our DFT code's and VASP's gradients at atoms other than the lanthanide and Pt differed by up to a quarter, and small ones and their asymmetries by more.", "Any hyperfine field from the 4f moments of Tb is left out.", "The remaining notes are on the crystal's structure and ground state.", "Tb is calculated as trivalent, with its 4f electrons held in the core, so their moment and levels are left out. Its PAW file is pslibrary's, regenerated with an added f projector that was set by agreement with VASP."], "caution": "Some of these results are doubtful; see the notes after them.", "structure": {"cell": {"a": 3.855, "c": 9.74}, "sites": [["Tb", "2a", 0, 0, 0], ["Co", "4d", 0, 0.5, 0.25], ["Si", "4e", 0, 0, 0.3701]], "relaxed_in": "r²SCAN", "starting_structure": "a measured one from the Crystallography Open Database"}, "values": {"sites": {"Tb": {"Vzz_1e21_V_per_m2": null}, "Co": {"Vzz_1e21_V_per_m2": -3.9, "asymmetry": 0.0, "Vzz_axis": "along c", "isotope": "59Co", "quadrupole_coupling_size_MHz": 39.6, "highest_NQR_line_MHz": 8.5}, "Si": {"Vzz_1e21_V_per_m2": 2.2, "asymmetry": 0.0}}}, "ground_state": {"method": "r²SCAN", "program": "our DFT code", "energy_above_hull_meV_per_atom": 0, "magnetic_order_without_4f_moments": "none"}, "notes_on_the_results": {"notes": ["In 10²¹ V/m², Vzz comes out as −4.89 (asymmetry 0.00) at Tb. That isn't given as a value, since the 4f electrons are frozen as a round shell, which leaves out their own gradient.", "By Löwdin's projections, Co's d orbitals hold 8.00 electrons, and dxy + dx²−y² − (dxz + dyz)/2 − dz² is −0.15, with z along the axis of Vzz. These counts move charge from anions to cations, so they compare only between sites with like neighbours, and to about 0.03 electron. A positive imbalance makes Vzz more positive, but uneven p orbitals, which aren't counted, often outweigh it.", "At Si, a coarser mesh of k-points may change the gradient by up to a quarter, or by 0.04 × 10²¹ V/m² where it is small."]}, "run_times": {"this_property": ["Our DFT code, r²SCAN single point with electric field gradients, 2 runs (5 atoms): 15 s (3,087 k-points) and 22 s (5,400 k-points) on 4 vCPUs (AMD EPYC).", "Our DFT code, r²SCAN single point (5 atoms, 1,200 k-points): 8 s on 4 vCPUs (AMD EPYC).", "Together these used 3.0 vCPU-minutes."]}}